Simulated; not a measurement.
{"formula": "AgP15", "space_group": "P-1", "property": "infrared spectrum", "method": {"name": "r²SCAN+rVV10, from the harmonic vibrations at Γ and the Born charges, with the response to a field in r²SCAN", "program": "dft", "known_error": "In our tests of r²SCAN on 200 measured infrared and Raman lines of 41 crystals, half of the frequencies were within 1.6% and nine in ten within 7%, soft ones worst, but no intensity was compared with a measurement."}, "notes": ["By symmetry, the optical modes are 48Ag, seen in Raman spectra alone; and 45Au, seen in infrared spectra alone.", "Only a few kinds of bond are examined in naming a mode's motion, so it may also stretch others.", "The lines are at their harmonic, transverse frequencies. Stability away from Γ wasn't calculated. Intensities are areas, averaged over directions and for a mole of the formula as it's written. A relative one has the largest as 100, and is null where symmetry forbids the line. Only the main shares of the kinetic energy are given.", "The remaining notes are on the crystal's structure and ground state.", "The gap in r²SCAN+rVV10 is typically 20 to 30% too narrow, by our tests."], "caution": "Some of these results are doubtful; see the notes after them.", "structure": {"cell": {"a": 6.986, "b": 8.995, "c": 11.19, "alpha": 100.17, "beta": 99.13, "gamma": 106.04}, "sites": [["Ag", "2i", 0.1678, 0.2753, 0.5006], ["P", "2i", 0.0398, 0.8372, 0.3475], ["P", "2i", 0.0568, 0.4526, 0.2275], ["P", "2i", 0.1099, 0.2362, 0.8538], ["P", "2i", 0.1206, 0.6518, 0.6434], ["P", "2i", 0.1682, 0.8271, 0.0722], ["P", "2i", 0.1813, 0.4949, 0.9027], ["P", "2i", 0.1966, 0.0772, 0.1479], ["P", "2i", 0.2447, 0.6856, 0.3464], ["P", "2i", 0.2684, 0.0797, 0.3506], ["P", "2i", 0.2797, 0.8825, 0.7758], ["P", "2i", 0.3668, 0.5487, 0.6286], ["P", "2i", 0.4112, 0.7758, 0.2101], ["P", "2i", 0.4591, 0.5674, 0.8263], ["P", "2i", 0.449, 0.9979, 0.651], ["P", "2i", 0.4857, 0.177, 0.095]], "relaxed_in": "r²SCAN+rVV10", "starting_structure": "a calculated one from the Materials Project"}, "values": {"infrared_active_lines": 45, "strongest_line_cm-1": 264, "its_intensity_km_per_mol": 45.9, "total_intensity_km_per_mol": 321, "highest_polar_longitudinal_frequency_cm-1": 474, "lines": [{"frequency_cm-1": 44, "symmetry": "Ag", "relative_intensity": null, "raman_active": true, "kinetic_energy": "Ag 74%, P 26%"}, {"frequency_cm-1": 54, "symmetry": "Ag", "relative_intensity": null, "raman_active": true, "kinetic_energy": "Ag 60%, P 40%"}, {"frequency_cm-1": 55, "symmetry": "Au", "relative_intensity": 7, "raman_active": false, "kinetic_energy": "P 67%, Ag 33%"}, {"frequency_cm-1": 64, "symmetry": "Au", "relative_intensity": 32, "raman_active": false, "kinetic_energy": "P 54%, Ag 46%"}, {"frequency_cm-1": 66, "symmetry": "Ag", "relative_intensity": null, "raman_active": true, "kinetic_energy": "P 85%"}, {"frequency_cm-1": 69, "symmetry": "Ag", "relative_intensity": null, "raman_active": true, "kinetic_energy": "P 82%, Ag 18%"}, {"frequency_cm-1": 70, "symmetry": "Au", "relative_intensity": 6, "raman_active": false, "kinetic_energy": "Ag 66%, P 34%"}, {"frequency_cm-1": 75, "symmetry": "Ag", "relative_intensity": null, "raman_active": true, "kinetic_energy": "P 78%, Ag 22%"}, {"frequency_cm-1": 78, "symmetry": "Ag", "relative_intensity": null, "raman_active": true, "kinetic_energy": "Ag 76%, P 24%"}, {"frequency_cm-1": 87, "symmetry": "Ag", "relative_intensity": null, "raman_active": true, "kinetic_energy": "P 96%"}, {"frequency_cm-1": 89, "symmetry": "Au", "relative_intensity": 15, "raman_active": false, "kinetic_energy": "P 56%, Ag 44%"}, {"frequency_cm-1": 93, "symmetry": "Au", "relative_intensity": 9, "raman_active": false, "kinetic_energy": "P 90%"}, {"frequency_cm-1": 100, "symmetry": "Ag", "relative_intensity": null, "raman_active": true, "kinetic_energy": "P 99%"}, {"frequency_cm-1": 108, "symmetry": "Au", "relative_intensity": 2, "raman_active": false, "kinetic_energy": "P 87%"}, {"frequency_cm-1": 108, "symmetry": "Ag", "relative_intensity": null, "raman_active": true, "kinetic_energy": "P 97%"}, {"frequency_cm-1": 115, "symmetry": "Ag", "relative_intensity": null, "raman_active": true, "kinetic_energy": "P 98%"}, {"frequency_cm-1": 117, "symmetry": "Au", "relative_intensity": 0, "raman_active": false, "kinetic_energy": "P 98%"}, {"frequency_cm-1": 122, "symmetry": "Ag", "relative_intensity": null, "raman_active": true, "kinetic_energy": "P 99%"}, {"frequency_cm-1": 122, "symmetry": "Au", "relative_intensity": 7, "raman_active": false, "kinetic_energy": "P 99%"}, {"frequency_cm-1": 124, "symmetry": "Au", "relative_intensity": 2, "raman_active": false, "kinetic_energy": "P 91%"}, {"frequency_cm-1": 125, "symmetry": "Ag", "relative_intensity": null, "raman_active": true, "kinetic_energy": "P 91%"}, {"frequency_cm-1": 130, "symmetry": "Au", "relative_intensity": 6, "raman_active": false, "kinetic_energy": "P 91%"}, {"frequency_cm-1": 130, "symmetry": "Ag", "relative_intensity": null, "raman_active": true, "kinetic_energy": "P 100%"}, {"frequency_cm-1": 163, "symmetry": "Au", "relative_intensity": 0, "raman_active": false, "kinetic_energy": "P 100%"}, {"frequency_cm-1": 165, "symmetry": "Ag", "relative_intensity": null, "raman_active": true, "kinetic_energy": "P 100%"}, {"frequency_cm-1": 186, "symmetry": "Au", "relative_intensity": 87, "raman_active": false, "kinetic_energy": "P 95%"}, {"frequency_cm-1": 191, "symmetry": "Ag", "relative_intensity": null, "raman_active": true, "kinetic_energy": "P 92%"}, {"frequency_cm-1": 219, "symmetry": "Ag", "relative_intensity": null, "raman_active": true, "kinetic_energy": "P 99%"}, {"frequency_cm-1": 221, "symmetry": "Ag", "relative_intensity": null, "raman_active": true, "kinetic_energy": "P 99%"}, {"frequency_cm-1": 221, "symmetry": "Au", "relative_intensity": 9, "raman_active": false, "kinetic_energy": "P 99%"}, {"frequency_cm-1": 225, "symmetry": "Au", "relative_intensity": 5, "raman_active": false, "kinetic_energy": "P 100%"}, {"frequency_cm-1": 244, "symmetry": "Ag", "relative_intensity": null, "raman_active": true, "kinetic_energy": "P 100%"}, {"frequency_cm-1": 247, "symmetry": "Au", "relative_intensity": 1, "raman_active": false, "kinetic_energy": "P 100%"}, {"frequency_cm-1": 254, "symmetry": "Au", "relative_intensity": 11, "raman_active": false, "kinetic_energy": "P 100%"}, {"frequency_cm-1": 256, "symmetry": "Ag", "relative_intensity": null, "raman_active": true, "kinetic_energy": "P 100%"}, {"frequency_cm-1": 264, "symmetry": "Au", "relative_intensity": 100, "raman_active": false, "kinetic_energy": "P 99%"}, {"frequency_cm-1": 269, "symmetry": "Ag", "relative_intensity": null, "raman_active": true, "kinetic_energy": "P 100%"}, {"frequency_cm-1": 271, "symmetry": "Au", "relative_intensity": 17, "raman_active": false, "kinetic_energy": "P 100%"}, {"frequency_cm-1": 271, "symmetry": "Ag", "relative_intensity": null, "raman_active": true, "kinetic_energy": "P 99%"}, {"frequency_cm-1": 276, "symmetry": "Au", "relative_intensity": 9, "raman_active": false, "kinetic_energy": "P 99%"}, {"frequency_cm-1": 280, "symmetry": "Ag", "relative_intensity": null, "raman_active": true, "kinetic_energy": "P 99%"}, {"frequency_cm-1": 281, "symmetry": "Au", "relative_intensity": 3, "raman_active": false, "kinetic_energy": "P 100%"}, {"frequency_cm-1": 285, "symmetry": "Ag", "relative_intensity": null, "raman_active": true, "kinetic_energy": "P 100%"}, {"frequency_cm-1": 293, "symmetry": "Ag", "relative_intensity": null, "raman_active": true, "kinetic_energy": "P 100%"}, {"frequency_cm-1": 296, "symmetry": "Au", "relative_intensity": 21, "raman_active": false, "kinetic_energy": "P 98%"}, {"frequency_cm-1": 297, "symmetry": "Ag", "relative_intensity": null, "raman_active": true, "kinetic_energy": "P 99%"}, {"frequency_cm-1": 297, "symmetry": "Au", "relative_intensity": 6, "raman_active": false, "kinetic_energy": "P 100%"}, {"frequency_cm-1": 301, "symmetry": "Ag", "relative_intensity": null, "raman_active": true, "kinetic_energy": "P 99%"}, {"frequency_cm-1": 303, "symmetry": "Au", "relative_intensity": 50, "raman_active": false, "kinetic_energy": "P 99%"}, {"frequency_cm-1": 339, "symmetry": "Ag", "relative_intensity": null, "raman_active": true, "kinetic_energy": "P 100%", "motion": "stretches P–P"}, {"frequency_cm-1": 341, "symmetry": "Au", "relative_intensity": 9, "raman_active": false, "kinetic_energy": "P 100%", "motion": "stretches P–P"}, {"frequency_cm-1": 362, "symmetry": "Ag", "relative_intensity": null, "raman_active": true, "kinetic_energy": "P 100%", "motion": "stretches P–P"}, {"frequency_cm-1": 362, "symmetry": "Au", "relative_intensity": 0, "raman_active": false, "kinetic_energy": "P 100%", "motion": "stretches P–P"}, {"frequency_cm-1": 363, "symmetry": "Ag", "relative_intensity": null, "raman_active": true, "kinetic_energy": "P 100%", "motion": "stretches P–P"}, {"frequency_cm-1": 364, "symmetry": "Au", "relative_intensity": 8, "raman_active": false, "kinetic_energy": "P 100%", "motion": "stretches P–P"}, {"frequency_cm-1": 369, "symmetry": "Au", "relative_intensity": 6, "raman_active": false, "kinetic_energy": "P 100%", "motion": "stretches P–P"}, {"frequency_cm-1": 370, "symmetry": "Ag", "relative_intensity": null, "raman_active": true, "kinetic_energy": "P 100%", "motion": "stretches P–P"}, {"frequency_cm-1": 375, "symmetry": "Ag", "relative_intensity": null, "raman_active": true, "kinetic_energy": "P 100%", "motion": "stretches P–P"}, {"frequency_cm-1": 376, "symmetry": "Au", "relative_intensity": 12, "raman_active": false, "kinetic_energy": "P 100%", "motion": "stretches P–P"}, {"frequency_cm-1": 387, "symmetry": "Ag", "relative_intensity": null, "raman_active": true, "kinetic_energy": "P 100%", "motion": "stretches P–P"}, {"frequency_cm-1": 388, "symmetry": "Au", "relative_intensity": 8, "raman_active": false, "kinetic_energy": "P 100%", "motion": "stretches P–P"}, {"frequency_cm-1": 391, "symmetry": "Ag", "relative_intensity": null, "raman_active": true, "kinetic_energy": "P 100%", "motion": "stretches P–P"}, {"frequency_cm-1": 393, "symmetry": "Au", "relative_intensity": 42, "raman_active": false, "kinetic_energy": "P 100%", "motion": "stretches P–P"}, {"frequency_cm-1": 396, "symmetry": "Ag", "relative_intensity": null, "raman_active": true, "kinetic_energy": "P 100%", "motion": "stretches P–P"}, {"frequency_cm-1": 397, "symmetry": "Au", "relative_intensity": 19, "raman_active": false, "kinetic_energy": "P 100%", "motion": "stretches P–P"}, {"frequency_cm-1": 398, "symmetry": "Au", "relative_intensity": 30, "raman_active": false, "kinetic_energy": "P 100%", "motion": "stretches P–P"}, {"frequency_cm-1": 398, "symmetry": "Ag", "relative_intensity": null, "raman_active": true, "kinetic_energy": "P 100%", "motion": "stretches P–P"}, {"frequency_cm-1": 402, "symmetry": "Au", "relative_intensity": 3, "raman_active": false, "kinetic_energy": "P 100%", "motion": "stretches P–P"}, {"frequency_cm-1": 405, "symmetry": "Ag", "relative_intensity": null, "raman_active": true, "kinetic_energy": "P 100%", "motion": "stretches P–P"}, {"frequency_cm-1": 412, "symmetry": "Au", "relative_intensity": 0, "raman_active": false, "kinetic_energy": "P 100%", "motion": "stretches P–P"}, {"frequency_cm-1": 413, "symmetry": "Ag", "relative_intensity": null, "raman_active": true, "kinetic_energy": "P 100%", "motion": "stretches P–P"}, {"frequency_cm-1": 416, "symmetry": "Ag", "relative_intensity": null, "raman_active": true, "kinetic_energy": "P 100%", "motion": "stretches P–P"}, {"frequency_cm-1": 417, "symmetry": "Au", "relative_intensity": 6, "raman_active": false, "kinetic_energy": "P 100%", "motion": "stretches P–P"}, {"frequency_cm-1": 424, "symmetry": "Au", "relative_intensity": 9, "raman_active": false, "kinetic_energy": "P 100%", "motion": "stretches P–P"}, {"frequency_cm-1": 425, "symmetry": "Ag", "relative_intensity": null, "raman_active": true, "kinetic_energy": "P 100%", "motion": "stretches P–P"}, {"frequency_cm-1": 433, "symmetry": "Au", "relative_intensity": 35, "raman_active": false, "kinetic_energy": "P 100%", "motion": "stretches P–P"}, {"frequency_cm-1": 434, "symmetry": "Ag", "relative_intensity": null, "raman_active": true, "kinetic_energy": "P 100%", "motion": "stretches P–P"}, {"frequency_cm-1": 441, "symmetry": "Ag", "relative_intensity": null, "raman_active": true, "kinetic_energy": "P 100%", "motion": "stretches P–P"}, {"frequency_cm-1": 442, "symmetry": "Au", "relative_intensity": 39, "raman_active": false, "kinetic_energy": "P 100%", "motion": "stretches P–P"}, {"frequency_cm-1": 443, "symmetry": "Au", "relative_intensity": 27, "raman_active": false, "kinetic_energy": "P 100%", "motion": "stretches P–P"}, {"frequency_cm-1": 445, "symmetry": "Ag", "relative_intensity": null, "raman_active": true, "kinetic_energy": "P 100%", "motion": "stretches P–P"}, {"frequency_cm-1": 447, "symmetry": "Ag", "relative_intensity": null, "raman_active": true, "kinetic_energy": "P 100%", "motion": "stretches P–P"}, {"frequency_cm-1": 448, "symmetry": "Au", "relative_intensity": 0, "raman_active": false, "kinetic_energy": "P 100%", "motion": "stretches P–P"}, {"frequency_cm-1": 455, "symmetry": "Au", "relative_intensity": 7, "raman_active": false, "kinetic_energy": "P 100%", "motion": "stretches P–P"}, {"frequency_cm-1": 456, "symmetry": "Ag", "relative_intensity": null, "raman_active": true, "kinetic_energy": "P 100%", "motion": "stretches P–P"}, {"frequency_cm-1": 457, "symmetry": "Ag", "relative_intensity": null, "raman_active": true, "kinetic_energy": "P 100%", "motion": "stretches P–P"}, {"frequency_cm-1": 458, "symmetry": "Au", "relative_intensity": 4, "raman_active": false, "kinetic_energy": "P 100%", "motion": "stretches P–P"}, {"frequency_cm-1": 459, "symmetry": "Au", "relative_intensity": 9, "raman_active": false, "kinetic_energy": "P 100%", "motion": "stretches P–P"}, {"frequency_cm-1": 461, "symmetry": "Ag", "relative_intensity": null, "raman_active": true, "kinetic_energy": "P 100%", "motion": "stretches P–P"}, {"frequency_cm-1": 465, "symmetry": "Ag", "relative_intensity": null, "raman_active": true, "kinetic_energy": "P 100%", "motion": "stretches P–P"}, {"frequency_cm-1": 466, "symmetry": "Au", "relative_intensity": 9, "raman_active": false, "kinetic_energy": "P 100%", "motion": "stretches P–P"}, {"frequency_cm-1": 474, "symmetry": "Au", "relative_intensity": 9, "raman_active": false, "kinetic_energy": "P 100%", "motion": "stretches P–P"}, {"frequency_cm-1": 475, "symmetry": "Ag", "relative_intensity": null, "raman_active": true, "kinetic_energy": "P 100%", "motion": "stretches P–P"}]}, "ground_state": {"method": "r²SCAN+rVV10", "program": "dft", "energy_above_hull_meV_per_atom": 6, "magnetic_order": "none"}, "notes_on_the_results": {"notes": ["The second strongest line, at 186 cm⁻¹, is 87% as strong as the strongest, so a small error could make them change places.", "The Born charges, as means over directions and each element's atoms, are 0.80 for Ag and −0.05 for P. A line's dipole needn't follow from the mean Born charges, since their principal values run from −1.86 to 1.09 for P."]}, "run_times": {"this_property": ["r²SCAN+rVV10 finite-difference Γ-point phonons with their ground state (32 atoms, 48 k-points): 26 min on 16 vCPUs (Intel Xeon).", "r²SCAN DFPT permittivity and Born charges with their ground state (32 atoms, 48 k-points, further k-points of its own for the field's response): 3.0 min on 16 vCPUs (AMD EPYC).", "Together these used 7.6 vCPU-hours."]}}